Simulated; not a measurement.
{"material": "amorphous SiO₂/largely crystalline HfO₂ with an oxide layer of Rb, at 10.9×10¹⁴ cations/cm²", "family": "thinner and thicker dipole layers between amorphous silica and largely crystalline hafnia", "design": {"dopant": "Rb", "codopant": null, "share": 50, "cations": 12}, "added_cations_1e14_per_cm2": {"Rb": 10.88}, "method": "Learned potentials made this structure. NEP89 quenched the two films, and PET-MAD relaxed them, and then, with every mass set to 25 u, melted the middle of the stack at 5000 K, held it at 3200 K for 4.5 ps, cooled it to 1400 K in 9 ps and then to 100 K, and relaxed it. r²SCAN at 500 eV (PAW, Γ point, dipole correction) then relaxed it for up to 12 steps, towards 0.12 eV/Å. Atoms tagged 0 stayed where the potentials put them, and those tagged 2 moved as one body. The undoped stacks' and crystalline oxides' values were calculated beforehand in the DFT code, with the same PAW files. A threshold shift is the vacuum step of a blank, which is the same stack with a layer of HfO₂, less this stack's. The blank's layer has as many cations as this one. What HSE06 adds to the blank is taken from a blank with eight. No cell was tested for whether bonds still join the silica to the hafnia.", "check_against_measurements": "At this dose the method failed its check. With La, Al and Y, mean shifts from the blank were 0.37 V off, where predicting no shift gives 0.29, though the three came out in the measured order. From the stack with no layer, which wasn't the check's zero, they were 0.20 V off. The measured values were interpolated or scaled from other doses, and the other elements and quantities are unchecked at this one. No measured shift was compared for Rb.", "limits": "There is no silicon channel, gate metal or fixed charge, and the layer was put at the interface by hand. The potentials have no explicit long-range electrostatics. PET-MAD's energies favour large dipoles more than r²SCAN's do, so it probably exaggerates differences between layers. The slab's free faces can set its gap. The melt's height is fixed by an assumed volume for each oxide, which the added thickness mostly repeats.", "note": "This is one small glass. Its step scatters from glass to glass by 0.6 to 1.2 V, depending on the layer, so only the mean of many is a prediction. A state's shares are as the DFT code divides it among the atoms, and another division would give other shares.", "zero_of_the_shifts": "The blank only adds HfO₂ to HfO₂, which should shift nothing, yet its vacuum step lies 0.41 ± 0.05 V from that of the stack with no layer, for an unknown cause. So the zero of these shifts is unsure by about that much, and those from the blank were mostly more negative than the measured ones.", "threshold_shift_of_all_cells_V": {"mean": -2.973, "standard_error": 0.124, "cells": 98, "mean_from_the_stack_with_no_layer": -2.576}, "r2SCAN": {"vacuum_step_hafnia_less_silica_eV": 0.936, "slab_gap_eV": 2.971, "highest_filled_state_shares": {"O": 0.93, "Si": 0.0, "Hf": 0.04, "Rb": 0.03}, "lowest_empty_state_shares": {"O": 0.51, "Si": 0.11, "Hf": 0.0, "Rb": 0.37}, "threshold_shift_V": -2.188, "largest_force_left_eV_per_angstrom": 0.318, "dopants": {"Rb": {"effective_coordination_number": 5.34, "oxygen_bond_angstrom": 2.863, "share_of_its_oxygens_on_Si": 0.57, "share_of_its_oxygens_on_Hf": 0.52}}, "Si_O_Si_bridges": 43, "oxygens_on_one_Si": 10, "O_O_bonds": 0}, "structure_from_the_learned_potentials": {"cell_angstrom": [10.5, 10.5, 31.0], "elements": "O O O O Si O O Si Si Si O O Si O O O O Si Si O O O O O Si Si O Si O O O O O Si Si Si O Si Si Si Si O O O O O O Si O O O O O O O O O O Si Si Si O O Si O O Si O O O Si O O O Hf O O Hf O O O Hf O O Hf O Hf Hf O O O O Hf Hf Hf O O O Hf Hf O O O O O O O Hf Hf Hf Hf O O Hf Hf O O O O Hf O O Hf Hf O Hf O Hf O O O Hf O O O O O O Hf O O O O O Rb O O Rb Rb Rb O Rb O Rb Rb Rb Rb O Rb O Rb Rb", "tags": "010010111110011101101110100110101000000001110010011010100001000001101110212112121222212221121112211222222211111112221111121121121212121222221211111111111111111111", "positions_angstrom": [[6.782, 2.084, 7.52], [3.132, 6.409, 12.018], [2.41, 1.189, 8.317], [6.141, 0.869, 5.28], [0.363, 0.339, 16.578], [6.708, 7.78, 6.548], [0.328, 0.353, 14.98], [10.335, 2.059, 11.031], [10.34, 5.012, 9.809], [6.734, 8.523, 11.982], [2.742, 3.841, 12.261], [4.824, 8.987, 5.401], [7.979, 6.825, 6.966], [4.925, 2.101, 12.05], [4.793, 6.098, 9.93], [9.97, 8.316, 10.528], [10.348, 5.186, 8.202], [2.326, 0.47, 9.769], [8.777, 7.542, 9.922], [9.706, 1.882, 7.922], [1.312, 1.317, 10.722], [3.314, 8.906, 15.679], [9.015, 5.862, 10.311], [5.014, 4.557, 7.717], [5.181, 0.74, 11.105], [10.426, 5.354, 6.586], [1.465, 5.712, 6.134], [1.884, 5.322, 12.096], [2.07, 9.416, 9.394], [2.702, 5.34, 8.412], [1.171, 5.409, 10.642], [10.083, 3.88, 6.03], [10.112, 3.446, 10.153], [9.359, 0.531, 8.756], [7.016, 2.098, 5.907], [4.957, 0.007, 6.008], [5.346, 5.989, 5.458], [6.513, 0.741, 8.377], [1.21, 9.049, 8.04], [5.143, 7.518, 6.068], [9.977, 2.309, 6.376], [7.296, 7.982, 10.547], [9.974, 2.339, 12.527], [0.97, 5.595, 13.334], [9.336, 6.486, 6.091], [7.905, 10.429, 8.395], [3.697, 0.362, 10.642], [2.366, 6.455, 7.285], [0.948, 1.643, 6.041], [5.932, 10.038, 11.866], [6.065, 1.232, 9.846], [7.331, 5.355, 7.156], [0.981, 9.36, 17.05], [8.602, 1.874, 5.567], [4.096, 3.593, 10.009], [1.222, 7.476, 7.83], [6.362, 3.542, 5.507], [3.753, 7.246, 6.931], [2.174, 0.802, 6.721], [4.673, 6.272, 11.554], [5.979, 4.816, 6.436], [10.334, 9.829, 8.315], [5.356, 10.391, 7.606], [4.13, 4.898, 9.033], [1.809, 9.721, 6.693], [5.465, 7.465, 12.235], [4.209, 3.518, 11.642], [3.577, 0.885, 5.9], [9.301, 1.001, 10.299], [5.189, 4.77, 12.105], [2.566, 8.877, 17.088], [8.545, 7.534, 8.286], [7.587, 5.541, 23.894], [9.777, 4.138, 21.65], [2.335, 6.66, 24.19], [1.175, 5.418, 19.553], [2.536, 7.324, 17.647], [9.337, 1.408, 24.191], [9.365, 6.88, 21.968], [7.585, 8.067, 23.701], [7.307, 7.142, 19.695], [4.085, 4.076, 25.29], [4.077, 2.82, 23.707], [5.835, 8.033, 25.653], [2.335, 1.411, 24.192], [5.793, 9.272, 21.352], [5.837, 6.658, 24.185], [4.084, 9.325, 25.288], [2.338, 5.226, 25.72], [9.392, 0.428, 17.309], [9.962, 2.641, 19.444], [0.582, 8.066, 23.704], [7.628, 8.025, 21.424], [2.478, 0.454, 19.681], [3.752, 2.87, 21.43], [5.838, 5.224, 25.714], [0.583, 2.817, 23.709], [4.145, 4.493, 20.354], [6.124, 0.528, 20.419], [5.836, 1.409, 24.19], [9.336, 2.781, 25.662], [2.333, 8.033, 25.66], [5.835, 10.473, 25.717], [2.336, 10.475, 25.718], [4.085, 0.294, 23.898], [7.585, 2.817, 23.706], [7.077, 4.447, 20.61], [0.735, 5.6, 21.511], [7.966, 3.118, 21.688], [0.588, 2.502, 21.337], [4.03, 8.108, 21.592], [2.287, 6.858, 22.063], [2.913, 9.553, 20.972], [0.585, 9.322, 25.289], [7.586, 9.321, 25.287], [9.336, 10.471, 25.718], [4.354, 1.396, 19.993], [2.285, 1.46, 22.044], [5.85, 6.787, 22.011], [9.01, 0.681, 19.282], [8.382, 9.689, 20.59], [7.586, 0.292, 23.9], [0.863, 3.405, 18.117], [5.813, 5.811, 20.06], [9.335, 8.03, 25.656], [3.155, 5.685, 18.713], [1.934, 4.05, 21.87], [7.587, 4.075, 25.287], [5.817, 1.95, 22.042], [9.334, 5.224, 25.716], [0.491, 0.365, 19.79], [0.586, 4.073, 25.293], [10.132, 4.254, 16.93], [5.834, 2.784, 25.658], [2.126, 2.545, 19.794], [0.586, 0.29, 23.899], [0.588, 5.539, 23.9], [2.334, 2.784, 25.663], [9.337, 6.658, 24.187], [4.077, 8.069, 23.704], [9.41, 1.559, 22.082], [4.085, 5.543, 23.899], [7.627, 1.902, 20.169], [5.167, 5.522, 18.141], [7.292, 3.82, 9.646], [6.832, 0.224, 18.611], [4.159, 7.147, 19.898], [8.311, 0.627, 14.025], [9.994, 7.037, 17.941], [8.768, 5.184, 13.176], [2.598, 4.294, 17.406], [3.286, 6.206, 15.16], [1.28, 1.598, 17.171], [0.355, 9.181, 21.609], [2.759, 10.465, 13.648], [0.955, 3.105, 14.682], [7.704, 3.738, 17.937], [7.74, 8.537, 13.178], [5.806, 8.453, 17.576], [3.258, 9.95, 18.125], [0.02, 8.448, 13.076], [4.394, 2.136, 17.353]]}, "structure_after_r2SCAN": {"cell_angstrom": [10.5, 10.5, 31.0], "elements": "O O O O Si O O Si Si Si O O Si O O O O Si Si O O O O O Si Si O Si O O O O O Si Si Si O Si Si Si Si O O O O O O Si O O O O O O O O O O Si Si Si O O Si O O Si O O O Si O O O Hf O O Hf O O O Hf O O Hf O Hf Hf O O O O Hf Hf Hf O O O Hf Hf O O O O O O O Hf Hf Hf Hf O O Hf Hf O O O O Hf O O Hf Hf O Hf O Hf O O O Hf O O O O O O Hf O O O O O Rb O O Rb Rb Rb O Rb O Rb Rb Rb Rb O Rb O Rb Rb", "tags": "010010111110011101101110100110101000000001110010011010100001000001101110212112121222212221121112211222222211111112221111121121121212121222221211111111111111111111", "positions_angstrom": [[6.782, 2.084, 7.52], [3.132, 6.352, 11.988], [2.41, 1.189, 8.317], [6.141, 0.869, 5.28], [0.784, -0.612, 16.212], [6.708, 7.78, 6.548], [0.753, -0.389, 14.624], [10.315, 2.035, 11.055], [10.323, 5.01, 9.832], [6.718, 8.534, 11.973], [2.75, 3.768, 12.165], [4.824, 8.987, 5.401], [7.979, 6.825, 6.966], [4.961, 2.094, 12.026], [4.809, 6.083, 9.914], [10.015, 8.309, 10.477], [10.348, 5.186, 8.202], [2.308, 0.473, 9.772], [8.789, 7.539, 9.927], [9.706, 1.882, 7.922], [1.281, 1.325, 10.68], [3.801, 7.65, 15.39], [9.007, 5.872, 10.291], [5.014, 4.557, 7.717], [5.168, 0.732, 11.099], [10.426, 5.354, 6.586], [1.465, 5.712, 6.134], [1.896, 5.239, 12.104], [2.085, 9.415, 9.377], [2.702, 5.34, 8.412], [1.15, 5.412, 10.665], [10.083, 3.88, 6.03], [10.096, 3.446, 10.201], [9.359, 0.531, 8.756], [7.016, 2.098, 5.907], [4.957, 0.007, 6.008], [5.346, 5.989, 5.458], [6.513, 0.741, 8.377], [1.21, 9.049, 8.04], [5.143, 7.518, 6.068], [9.977, 2.309, 6.376], [7.328, 8.024, 10.546], [9.994, 2.223, 12.57], [1.07, 5.381, 13.406], [9.336, 6.486, 6.091], [7.905, 10.429, 8.395], [3.679, 0.391, 10.627], [2.366, 6.455, 7.285], [0.948, 1.643, 6.041], [5.86, 9.996, 11.826], [6.057, 1.22, 9.838], [7.331, 5.355, 7.156], [1.388, 8.36, 16.469], [8.602, 1.874, 5.567], [4.128, 3.566, 9.96], [1.222, 7.476, 7.83], [6.362, 3.542, 5.507], [3.753, 7.246, 6.931], [2.174, 0.802, 6.721], [4.683, 6.234, 11.546], [5.979, 4.816, 6.436], [10.334, 9.829, 8.315], [5.356, 10.391, 7.606], [4.13, 4.898, 9.033], [1.809, 9.721, 6.693], [5.46, 7.452, 12.177], [4.227, 3.482, 11.593], [3.577, 0.885, 5.9], [9.274, 1.016, 10.285], [5.186, 4.732, 12.074], [2.926, 7.784, 16.711], [8.545, 7.534, 8.286], [7.911, 4.443, 23.552], [10.072, 3.06, 21.315], [2.659, 5.562, 23.849], [1.439, 4.274, 19.223], [2.758, 6.288, 17.389], [9.661, 0.311, 23.85], [9.722, 5.803, 21.598], [7.909, 6.969, 23.36], [7.638, 5.997, 19.352], [4.409, 2.978, 24.949], [4.401, 1.722, 23.366], [6.16, 6.935, 25.312], [2.659, 0.313, 23.85], [6.161, 8.187, 20.98], [6.161, 5.561, 23.844], [4.408, 8.228, 24.946], [2.662, 4.128, 25.378], [9.774, -0.588, 16.874], [10.302, 1.487, 19.12], [0.906, 6.969, 23.362], [7.961, 6.919, 21.07], [2.77, -0.627, 19.251], [4.059, 1.775, 21.092], [6.162, 4.127, 25.372], [0.907, 1.719, 23.367], [4.42, 3.417, 20.019], [6.407, -0.539, 20.048], [6.16, 0.311, 23.848], [9.66, 1.684, 25.32], [2.657, 6.935, 25.318], [6.159, 9.375, 25.375], [2.66, 9.377, 25.376], [4.409, -0.804, 23.556], [7.909, 1.719, 23.364], [7.339, 3.279, 20.254], [1.033, 4.543, 21.212], [8.287, 2.002, 21.361], [0.919, 1.465, 21.062], [4.36, 7.032, 21.246], [2.612, 5.79, 21.686], [3.3, 8.484, 20.538], [0.909, 8.224, 24.947], [7.91, 8.223, 24.945], [9.66, 9.374, 25.377], [4.668, 0.352, 19.592], [2.601, 0.369, 21.697], [6.164, 5.686, 21.644], [9.336, -0.456, 18.897], [8.802, 8.483, 20.152], [7.91, -0.806, 23.558], [1.154, 2.375, 17.832], [6.125, 4.702, 19.72], [9.659, 6.932, 25.315], [3.436, 4.625, 18.443], [2.256, 2.986, 21.553], [7.911, 2.977, 24.945], [6.117, 0.836, 21.676], [9.659, 4.126, 25.374], [0.822, -0.944, 19.206], [0.91, 2.976, 24.951], [10.406, 3.05, 16.512], [6.159, 1.686, 25.316], [2.403, 1.451, 19.472], [0.91, -0.808, 23.557], [0.912, 4.441, 23.558], [2.658, 1.686, 25.322], [9.662, 5.56, 23.845], [4.401, 6.971, 23.362], [9.756, 0.462, 21.741], [4.409, 4.445, 23.557], [7.98, 0.736, 19.879], [5.443, 4.406, 17.784], [7.278, 3.814, 9.827], [7.207, -0.831, 18.241], [4.496, 6.07, 19.543], [8.667, 0.353, 14.358], [10.366, 6.377, 18.026], [9.347, 4.293, 14.446], [2.871, 3.268, 17.075], [3.762, 5.047, 15.05], [1.714, 0.563, 16.91], [0.727, 8.211, 21.323], [3.068, 8.989, 13.26], [1.694, 2.157, 14.369], [8.003, 2.557, 17.703], [7.665, 8.598, 13.198], [6.124, 7.388, 17.274], [3.599, 8.897, 17.713], [-0.261, 7.943, 13.131], [4.686, 1.219, 17.037]]}, "run_times": ["melt and quench of 2 cells with the learned potential PET-MAD, 64 runs (162 atoms): 3,650 to 7,437 s each on 4 vCPUs (AMD EPYC).", "r²SCAN relaxation, 106 runs (162 atoms): 187 to 972 s each on 16 vCPUs (AMD EPYC, Intel Xeon).", "HSE06 single point, 4 runs (162 atoms): 448 to 1,031 s each on 16 vCPUs (AMD EPYC, Intel Xeon).", "r²SCAN relaxation (162 atoms): 435 s on 16 vCPUs (AMD EPYC)."]}